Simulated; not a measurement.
{"formula": "WMoTe2Se2", "space_group": "P-6m2", "property": "relaxed structure and formation energy", "method": {"name": "r²SCAN+rVV10", "program": "our DFT code", "known_error": "On layered crystals in our tests, it missed measured formation enthalpies by 0.08 eV per atom and volumes by 1.9% on average. Its competing phases and elements may have used any of our builds. Put on one zero, their energies agreed within 0.13 meV per atom in nine of ten, but about one magnetic run in fifty ended in another state."}, "notes": ["A learned potential took the relaxation's first steps, and DFT finished it. No distortion of lower symmetry was looked for, except any that an order of spins or orbitals brings, so the crystal may be unstable against one.", "The values with spin–orbit coupling rest on a further run, with no atom moved. All the others leave it out. In our tests on six compounds, our DFT code and VASP differed by 0.01 eV per atom on average in the coupling's effect on the formation energy.", "The hull is built from a list of measured and predicted phases of these elements, in the same method. Most of those were relaxed by a learned potential and then loosely by DFT, which in a few left the potential's cell as it was.", "In our tests the cohesive energies of 22 transition metals missed by 0.4 eV per atom on average, and a compound carries its elements' errors in proportion.", "Through its 6 Se, W shares edges with 6 W. Through its 6 Te, Mo shares edges with 6 Mo.", "The formation energy is relative to bcc W, bcc Mo, trigonal Te and trigonal Se.", "Without spin–orbit coupling, a narrow gap in r²SCAN+rVV10 of a compound of Sb, Te, Hg or Tl can be too wide as well as too narrow.", "With spin–orbit coupling a gap in r²SCAN+rVV10 is usually too narrow, so it needn't be nearer the real one than the gap without."], "structure": {"cell": {"a": 3.412, "c": 13.708}, "sites": [["W", "1a", 0, 0, 0], ["Mo", "1d", "1/3", "2/3", 0.5], ["Te", "2g", 0, 0, 0.3655], ["Se", "2h", "1/3", "2/3", 0.1187]], "relaxed_in": "r²SCAN+rVV10", "before_relaxation": {"source": "a calculated one from the Alexandria database", "space_group": "P-6m2", "cell": {"a": 3.431, "c": 14.617}, "sites": [["W", "1a", 0, 0, 0], ["Mo", "1d", "1/3", "2/3", 0.5], ["Te", "2g", 0, 0, 0.3728], ["Se", "2h", "1/3", "2/3", 0.1125]]}}, "values": {"formation_energy_eV_per_atom": -0.425, "energy_above_hull_meV_per_atom": 35, "cohesive_energy_eV_per_atom": 4.56, "band_gap_eV": 0.77, "gap_is_direct": true, "least_direct_gap_eV": 0.77, "density_g_per_cm3": 8.33, "volume_Å3_per_atom": 23.03, "magnetic_order": "none", "formation_energy_with_spin_orbit_eV_per_atom": -0.409, "band_gap_with_spin_orbit_eV": 0.64, "least_direct_gap_with_spin_orbit_eV": 0.64, "dimensions_of_bonding": 2, "is_polar": false, "nearest_neighbours_Å": {"W–Se": 2.56, "Mo–Te": 2.7}, "neighbours": {"W": "6 Se at 2.56 Å and 6 W at 3.41 Å [WSe₆ trigonal prism]", "Mo": "6 Te at 2.70 Å [MoTe₆ trigonal prism]", "Te": "3 Mo at 2.70 Å", "Se": "3 W at 2.56 Å"}, "shortest_distances_of_other_pairs_Å": {"Mo–Mo": 3.41}, "lowest_mixture_of_other_formulas": [{"formula": "MoTe2", "space_group": "P6_3/mmc", "share_of_atoms": 0.5, "formation_energy_eV_per_atom": -0.306, "structure_is_from": "the Materials Project"}, {"formula": "WSe2", "space_group": "P6_3/mmc", "share_of_atoms": 0.5, "formation_energy_eV_per_atom": -0.614, "structure_is_from": "the Materials Project"}], "energy_above_that_mixture_meV_per_atom": 35}, "notes_on_the_results": {"notes": ["The strongest bonds, judged by their lengths, form layers, and the shortest contact between those is Te–Se at 3.91 Å.", "Another structure of this formula, one from the Materials Project in space group P-3m1, is level with the crystal, and has nearly the same volume.", "No moments survive from a start with parallel spins.", "The band gap is direct, at K."]}, "run_times": {"relaxation_and_ground_state": ["The learned potential PET-MAD, first guess at the structure, which DFT may not use (6 atoms): 12 s on 4 vCPUs (AMD EPYC).", "Our DFT code, r²SCAN+rVV10 single point, 2 runs (6 atoms): 10 s (128 k-points) and 18 s (98 k-points, spin-polarised) on 4 vCPUs (AMD EPYC).", "Our DFT code, r²SCAN+rVV10 relaxation, 3 runs (6 atoms): from 11 s (98 k-points, 2 steps) to 19 s (98 k-points, 7 steps) on 4 vCPUs (AMD EPYC), summing to 45 s.", "Our DFT code, r²SCAN+rVV10 single point with band energies, 2 runs (6 atoms, 243 k-points): 11 s (bands at 18 k-points) and 25 s (bands at 97 k-points) on 4 vCPUs (AMD EPYC).", "Our DFT code, r²SCAN+rVV10+SOC single point with band energies (6 atoms, 128 k-points, bands at 8 k-points): 24 s on 4 vCPUs (AMD EPYC).", "Our DFT code, r²SCAN+rVV10+SOC single point with band energies (6 atoms, 128 k-points, with a search for the band edges over many further k-points): 9 s on 16 vCPUs (AMD EPYC).", "Together these used 12 vCPU-minutes."]}}